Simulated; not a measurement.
{"formula": "Cs2KUF8", "space_group": "I-4m2", "property": "Bader charges", "method": {"name": "r²SCAN+U (U = 1 eV on uranium), with Bader's analysis of the density", "program": "our DFT code", "known_error": "In our tests on over 100 crystals, our DFT code's and VASP's mean charges of an element differed by 0.01 e in the median, and by about 0.3 e at most, in perchlorates, where our DFT code's match a calculation with all the electrons."}, "notes": ["A Bader charge is not an oxidation state: in a salt it's usually smaller, and in an alloy it also counts how the atoms share the space.", "Our own script averages the atoms' charges, and gives any maximum of the density on a bond between two like atoms of a non-metal or metalloid to those atoms.", "The values leave out spin–orbit coupling.", "The remaining notes are on the crystal's structure and ground state.", "The ground state's moments on uranium are the spins alone, without the orbital moments that spin–orbit coupling brings. The real moments on uranium, and their order, may be quite different, or they may vanish.", "In our tests on UO₂, CeO₂ and CeF₃, the gap in r²SCAN+U was about 1 to 3 eV too narrow (against the measured gaps in Chen and Kaltsoyannis, J. Phys. Chem. C 126, 11426, 2022; Lukens et al., Chemical Science, 2023; and Itoh et al., Journal of Luminescence, 2009).", "With spin–orbit coupling a gap in r²SCAN+U is usually too narrow, so it needn't be nearer the real one than the gap without.", "r²SCAN+U can choose the wrong magnetic order, or give one to a crystal that really has none."], "caution": "The crystal's structure or ground state is in some doubt; see the notes after the results.", "structure": {"cell": {"a": 6.431, "c": 11.947}, "sites": [["Cs", "2a", 0, 0, 0], ["Cs", "2c", 0, 0.5, 0.25], ["K", "2b", 0, 0, 0.5], ["U", "2d", 0, 0.5, 0.75], ["F", "16j", 0.1933, 0.2972, 0.6436]], "relaxed_in": "r²SCAN+U (U = 1 eV on uranium)", "starting_structure": "a calculated one from the Alexandria database"}, "values": {"mean_charges_e": {"Cs": 0.93, "K": 0.92, "U": 3.19, "F": -0.75}, "mean_basin_volumes_Å3": {"Cs": 34.4, "K": 21.2, "U": 14.6, "F": 15.9}}, "ground_state": {"method": "r²SCAN+U", "program": "our DFT code", "energy_above_hull_meV_per_atom": 23, "magnetic_order": "ferromagnetic", "kind_of_order_is_decided_in_this_method": false}, "notes_on_the_results": {"notes": ["The basins leave out 6% of the cell, where the density is under 0.001 electrons per bohr³.", "The remaining notes are on the crystal's structure and ground state.", "The magnetic order is undecided, since the lowest states are too close to rank with confidence."]}, "run_times": {"this_property": ["Our DFT code, r²SCAN+U single point with Bader charges (12 atoms, 144 k-points, spin-polarised): 49 s on 4 vCPUs (Intel Xeon)."]}}